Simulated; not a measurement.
{"title": "Diffusion of In through MoSi₂, by Si vacancies", "series": ["Guests in MoSi₂, on the Si site", "In in silicides, on a non-metal's site"], "method": "Plane-wave PAW DFT in our DFT code, in a neutral periodic cell of the ideal crystal, of fixed size, at 0 K, with no zero-point energy or spin–orbit coupling. The learned potential PET-OMat-S 1.0 proposed starting structures, and gives none of the values. r²SCAN relaxed them with quicker settings: a 2×2×2 k-mesh, a smearing of 0.2 eV, coarser grids, larger cores for a host's late metals, and plane waves that fade out around 390 eV. r²SCAN's energies are single points at those structures, on a 5×5×5 mesh (interpolated from a coarser one) with that cutoff at 450 eV and a search for lower electronic and magnetic states, and are extrapolated from a smearing of 0.1 eV to none. PBEsol, RPBE and optB86b-vdW gave single points on the coarse mesh, with spin only where r²SCAN has moments and with those structures stretched to each one's own lattice, and take r²SCAN's correction for the mesh.", "search": "The potential found 15 forms and tried 47 paths between them. r²SCAN then made 12 relaxations, screened the saddles that could matter by single points, and made 8 climbing-image elastic bands, from bent starts. No saddle's vibrations were calculated. The search allows one vacancy, within 4.7 Å of the guest, and at most one host atom on a wrong site, so it leaves out clusters of vacancies. This is diffusion through the perfect lattice, while in a real film grain boundaries are often much faster.", "definitions": "The migration barrier is the highest saddle of the lowest path found on which the guest can travel without end, over the defect's lowest form. The pair has to travel as a whole, so the vacancy must also get round the guest, or leave it and come back. A binding energy is positive where the two attract. The activation energies are the highest saddle over the lone guest on its site, with and without the cost of making the vacancy, and hold at low temperature while few guests are paired. But where a vacancy costs less than the binding energy, most guests on these sites are paired in equilibrium, so the one with equilibrium vacancies counts from the pair, and equals the migration barrier. Clusters aren't allowed for. A guest that prefers another sort of site has to pay that difference too. A removed host atom goes to a reservoir at either of two limits. Each is where the host meets that pure element (body-centred cubic Mo; diamond-cubic Si) or, if that comes first, where the other element's vacancies cost nothing. Each method has its own limits, which are named as in r²SCAN. These are outer bounds, which ignore antisites, the host's other compounds and any that the guest would form. A relaxation volume is by how much the defect would swell the crystal at a fixed shape (which the bulk modulus also assumes), and directions are on the conventional cell's three axes.", "known_errors": "Against measurements, the main method's activation energies with equilibrium vacancies, taken at a pure element's chemical potential or midway between the two and not at these records' narrower limits, were 51% off on average (2.25 eV, and at worst 101% too high, for Mo in MoSi₂) for 10 cases in TiC, ZrC, NbC, NiAl, MoSi₂, TiSi₂, CoSi₂ and TiN, and 9 were too high. That misses our mark for the values. The other functionals erred alike. The cell's size and the search's limits explain a part. The rest, which wasn't tested, is probably that real samples are off stoichiometry, and diffuse by clusters of defects or along boundaries. So diffusion in a real film may be many decades faster. The barrier wasn't checked apart from the other terms. In tests, a final mesh 1.6 times as dense moved 9 barriers by 0.01 eV on average (0.4% of their size, and 0.03 eV at most), and 21 vacancies' formation energies by 0.03 eV on average (1.4% of their size, and 0.13 eV at most). Cells of twice the size moved 14 barriers by 0.09 eV on average (3.0% of their size, and 0.39 eV at most), and 12 vacancies' formation energies by 0.07 eV on average (2.3% of their size, and 0.29 eV at most). VASP in our DFT code's place moved 7 barriers by 0.01 eV on average (0.3% of their size, and 0.02 eV at most), and 4 vacancies' formation energies by 0.01 eV on average (0.3% of their size, and 0.02 eV at most). The search can miss a lower path or form. Of 53 routes that a test searched again, twice as hard and with other potentials, 4 ended with a saddle or a resting form over 0.1 eV lower, and 2 with one that much higher, by up to 23% of the barrier. Binding energies are less sure in proportion. The denser mesh moved 7 of them by 0.03 eV on average (9% of their size, and 0.06 eV at most), and the larger cells moved 10 by 0.04 eV (10%, and 0.14 eV at most).", "doubts": ["Some of these results are doubtful; see the notes after them."], "host": {"name": "MoSi₂", "structure": "tetragonal MoSi₂ type", "space_group": "I4/mmm (139)", "r²SCAN lattice constants, Å": [3.202, 3.202, 7.819], "r²SCAN bulk modulus, GPa": 219, "supercell": "192 sites, at least 15.01 Å from their images", "formation energy, eV per atom": {"r²SCAN": -0.47, "PBEsol": -0.6, "RPBE": -0.46, "optB86b-vdW": -0.46}, "r²SCAN mean Bader charges, e": {"Mo": 0.15, "Si": -0.08}, "r²SCAN chemical potentials, in eV from the pure elements'": {"Mo-rich": {"Si": -0.71}, "Si-rich": {"Mo": -1.41}}}, "values": {"migration barrier, eV": {"r²SCAN": 0.84, "PBEsol": 0.84, "RPBE": 0.8, "optB86b-vdW": 0.77}, "binding energy of the lowest pair, eV": {"r²SCAN": 0.2, "PBEsol": 0.24, "RPBE": 0.26, "optB86b-vdW": 0.22}, "activation energy at a fixed concentration of vacancies, eV": {"r²SCAN": 0.64, "PBEsol": 0.59, "RPBE": 0.54, "optB86b-vdW": 0.54}, "r²SCAN binding energy of a pair 4.53 Å apart, partly with the quicker settings, eV": -0.21, "the path's highest hop that moves the guest": {"in which": "the guest moves 2.05 Å", "its top over the lowest pair, eV": {"r²SCAN": 0.43, "PBEsol": 0.43, "RPBE": 0.36, "optB86b-vdW": 0.38}}, "directions": "That barrier is for travel within the (0 0 1) plane or any equivalent. A vacancy that goes further than 4.7 Å from the guest wasn't tried, and might open more directions at that barrier.", "migration barrier in all three dimensions (an upper bound), eV": {"r²SCAN": 1.82, "PBEsol": 1.69, "RPBE": 1.64, "optB86b-vdW": 1.52}, "agreement": "r²SCAN, PBEsol, RPBE and optB86b-vdW put the migration barrier from 0.77 to 0.84 eV, a spread of 8% of r²SCAN's value."}, "rates": {"about": "Each is log₁₀ of a rate in s⁻¹, as ν exp(−E/kT) with that functional's energy. ν is 5.1 THz, the frequency in a sine-shaped well of the limiting hop's r²SCAN height, length and mass. That leaves out the entropy and the number of equivalent hops, which can add two or more decades, and an error of 0.1 eV is 0.75 decades at 400 °C.", "one pair's passages over the highest saddle": {"100 °C": {"r²SCAN": 1.3, "PBEsol": 1.4, "RPBE": 1.9, "optB86b-vdW": 2.3}, "400 °C": {"r²SCAN": 6.4, "PBEsol": 6.4, "RPBE": 6.7, "optB86b-vdW": 7.0}, "800 °C": {"r²SCAN": 8.7, "PBEsol": 8.8, "RPBE": 9.0, "optB86b-vdW": 9.1}}}, "the lowest form, in r²SCAN": {"form": "The guest is on a site of Si, 0.29 Å from its centre. Empty site: Si (2.3 Å from the guest).", "guest's nearest atoms' distances, Å": {"Si": [2.62, 2.62, 2.75, 2.8, 2.94, 2.94, 3.34, 3.34], "Mo": [2.65, 2.65, 2.78, 2.78, 2.95]}, "guest's Bader charge, e": 0.36, "guest's Bader volume, Å³": 15.3, "guest's moment, μB": 0.0, "relaxation volume, Å³": 6.5, "atoms around the guest (x y z from it, Å)": "Si 1.78 1.46 1.24; Si -1.46 -1.78 1.24; Mo -1.49 1.49 -1.60; Mo 0.24 -0.24 2.63; Si 0.17 -0.17 -2.74; Mo 1.83 1.47 -1.49; Mo -1.47 -1.83 -1.49; Si 1.79 -1.79 1.21; Si 0.08 2.94 -0.13; Si -2.94 -0.08 -0.13; Mo 1.81 -1.81 -1.47; Si 0.16 -3.33 -0.14; Si 3.33 -0.16 -0.14"}, "the highest saddle, in r²SCAN": {"on a hop in which": "an atom of Si moves 2.38 Å", "that atom's nearest atoms' distances, Å": {"Mo": [2.38, 2.47, 2.73], "Si": [2.4, 2.52, 2.93, 3.06], "In": [2.71]}, "guest's nearest atoms' distances, Å": {"Si": [2.64, 2.65, 2.67, 2.71, 2.71, 3.12, 3.23, 3.24], "Mo": [2.68, 2.7, 2.73, 2.75, 2.79]}, "guest's Bader charge, e": 0.26, "guest's Bader volume, Å³": 14.7, "guest's moment, μB": 0.0, "relaxation volume, Å³": 8.7, "atoms around the guest (x y z from it, Å)": "Si 1.63 1.63 1.28; Si -1.58 -1.67 1.31; Si 0.05 -0.05 -2.67; Mo 0.09 -0.12 2.68; Mo -1.66 1.55 -1.47; Si 1.68 -1.70 1.29; Si -1.19 2.28 0.84; Mo 1.74 1.53 -1.44; Mo -1.60 -1.73 -1.41; Mo 1.69 -1.73 -1.40; Si -3.12 -0.05 -0.06; Si 3.22 -0.07 -0.07; Si 0.04 -3.24 -0.07"}, "path": {"about": "Energies here are r²SCAN's with the quicker settings, over form A, which is the lowest with the final ones. These hops can be repeated without end, and each round advances the guest by 1.6 Å along [0 1 0] on average.", "forms": {"A": {"energy, eV": 0.0, "form": "The guest is on a site of Si, 0.29 Å from its centre. Empty site: Si (2.3 Å from the guest)."}, "B": {"energy, eV": 0.57, "form": "The guest is on a site of Si, 0.08 Å from its centre. Empty site: Si (3.1 Å from the guest)."}}, "hops": [{"from": "A", "to": "B", "in which": "an atom of Si moves 2.38 Å", "top, eV": 0.85}, {"from": "B", "to": "A", "in which": "an atom of Si moves 2.38 Å", "top, eV": 0.85}, {"from": "A", "to": "A", "in which": "the guest moves 2.05 Å", "top, eV": 0.44}]}, "notes_on_the_results": {"doubts": ["In r²SCAN the guest and a vacancy on the Si sites still repel by 0.21 eV when 4.53 Å apart. If that comes from the cell's size, that site's solution, binding and activation energies are off by up to as much."]}, "run_times": ["r²SCAN relaxation of the perfect supercell, in our DFT code (192 atoms): 129 s on 16 vCPUs (AMD EPYC).", "r²SCAN single points at the full cutoff, on the fine mesh with a search for lower electronic states, and on the coarse mesh, in our DFT code, 8 runs (191 to 192 atoms): 674 to 1,621 s each on 32 vCPUs (AMD EPYC, AMD EPYC 9755).", "single points in PBEsol, RPBE, optB86b-vdW, in our DFT code, 4 runs (191 to 192 atoms): 216 to 1,558 s each on 8 vCPUs (AMD EPYC, Intel Xeon).", "relaxations of a reference crystal or molecule in each functional, in our DFT code, 8 runs (1 to 8 atoms): 5 to 59 s each on 8 vCPUs (AMD EPYC).", "a search for forms and paths with the learned potential PET-OMat-S 1.0, which only proposes structures (191 atoms): 419 s on 8 vCPUs (Intel Xeon).", "a stretch of the search for the lowest path, which is many r²SCAN relaxations and elastic bands, in our DFT code, 2 runs (191 atoms): 1,439 to 3,208 s each on 16 vCPUs (AMD EPYC).", "a search for single sites' forms with the learned potential PET-OMat-S 1.0, which only proposes structures, 2 runs (191 to 192 atoms): 47 to 585 s each on 4 vCPUs (AMD EPYC).", "r²SCAN relaxations of one site, in our DFT code, 2 runs (191 to 192 atoms): 144 to 181 s each on 8 vCPUs (AMD EPYC)."]}